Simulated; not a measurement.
{"formula": "CaSbF5", "space_group": "P2_1/c", "property": "dielectric response", "method": {"name": "r²SCAN perturbation theory, at 0 K", "program": "dft", "known_error": "In our tests against measurements, in r²SCAN, electronic permittivities of main-group and closed-shell compounds were typically 4% too high (65 crystals), and static ones under 20 were 4% off (85, mostly measured at room temperature)."}, "notes": ["The indices and the reflectance, at normal incidence, hold well below the gap and above the vibrations, and the polarisability is by Clausius and Mossotti's relation. A single permittivity is a mean over directions, and the single index and the reflectance follow from the mean electronic permittivity. The principal indices are listed lowest first, and the birefringence is their spread.", "Tensors have x along a and y in the plane of a and b, and a Born tensor is that of the atom at its site's listed position, with a row for each direction of the field. An element's sites are numbered in the structure's order.", "The listed frequencies are harmonic, at Γ and transverse, with each degenerate set given once. Stability away from Γ wasn't calculated.", "The values leave out spin–orbit coupling.", "The remaining notes are on the crystal's structure and ground state.", "The gap of a halide in r²SCAN is typically 25 to 35% too narrow, by our tests."], "caution": "The crystal's structure or ground state is in some doubt; see the notes after the results.", "values": {"static_permittivity": 10.8, "electronic_permittivity": 2.54, "ionic_permittivity": 8.28, "refractive_index": 1.59, "principal_refractive_indices": [1.551, 1.615, 1.617], "birefringence": 0.066, "reflectance_below_the_gap": 0.053, "electronic_polarisability_Å3_per_formula_unit": 8.24, "static_permittivity_tensor": [[9.65, 0, 0.02], [0, 15.8, 0], [0.02, 0, 6.98]], "electronic_permittivity_tensor": [[2.61, 0, -0.03], [0, 2.61, 0], [-0.03, 0, 2.41]], "born_charges_e": [{"site": "Ca", "mean": 2.58, "tensor": [[2.58, 0.07, 0.09], [0.09, 2.77, 0.07], [-0.02, -0.05, 2.38]]}, {"site": "Sb", "mean": 3.69, "tensor": [[3.94, 0.02, -0.45], [0, 4.01, -0.05], [-0.31, -0.08, 3.12]]}, {"site": "F1", "mean": -1.3, "tensor": [[-1.29, -0.71, -0.14], [-0.6, -1.56, -0.41], [0.01, -0.28, -1.04]]}, {"site": "F2", "mean": -1.29, "tensor": [[-1.34, -0.79, -0.05], [-0.67, -1.57, -0.31], [0.07, -0.16, -0.97]]}, {"site": "F3", "mean": -1.12, "tensor": [[-0.93, -0.05, 0.06], [-0.04, -0.83, -0.11], [0.03, -0.14, -1.6]]}, {"site": "F4", "mean": -1.27, "tensor": [[-1.47, -0.84, 0.2], [-0.73, -1.45, 0.12], [0.07, 0.01, -0.9]]}, {"site": "F5", "mean": -1.28, "tensor": [[-1.49, -0.78, 0.29], [-0.7, -1.36, 0.13], [0.15, 0.03, -0.99]]}], "infrared_active_frequencies_cm-1": [67, 72, 83, 89, 98, 99, 109, 129, 132, 149, 155, 162, 164, 178, 188, 198, 205, 213, 217, 225, 242, 243, 251, 254, 275, 281, 297, 298, 325, 336, 347, 357, 368, 389, 420, 437, 462, 516, 528], "permittivity_that_each_adds": [0.0, 0.3, 0.19, 0.67, 0.23, 0.15, 0.26, 0.04, 0.04, 1.23, 0.0, 0.05, 0.11, 0.48, 0.25, 0.27, 0.33, 0.21, 0.01, 0.0, 0.25, 1.4, 0.02, 0.52, 0.0, 0.36, 0.34, 0.02, 0.0, 0.0, 0.16, 0.01, 0.04, 0.19, 0.0, 0.0, 0.06, 0.07, 0.0], "other_optical_frequencies_cm-1": [45, 63, 70, 72, 81, 85, 99, 109, 118, 120, 128, 129, 140, 170, 173, 180, 194, 199, 217, 228, 236, 237, 241, 243, 262, 273, 288, 305, 313, 341, 345, 350, 376, 381, 393, 404, 404, 431, 447, 490, 517, 535], "highest_polar_longitudinal_frequency_cm-1": 555}, "structure": {"cell": {"a": 5.989, "b": 10.875, "c": 8.046, "beta": 129.18}, "sites": [["Ca", "4e", -0.0061, 0.0123, 0.2477], ["Sb", "4e", 0.4365, 0.748, 0.6577], ["F", "4e", 0.1459, 0.5989, 0.0607], ["F", "4e", 0.1655, 0.5922, 0.5933], ["F", "4e", 0.1413, 0.7335, 0.3415], ["F", "4e", 0.3889, 0.1156, 0.918], ["F", "4e", 0.4071, 0.1232, 0.4379]], "relaxed_in": "r²SCAN", "starting_structure": "a calculated one from the Alexandria database"}, "ground_state": {"method": "r²SCAN", "program": "dft", "energy_above_hull_meV_per_atom": 14, "magnetic_order": "none"}, "notes_on_the_results": {"notes": ["Of the 8.28 that the ions add to the mean permittivity, 1.40 comes from the vibration at 243 cm⁻¹ (kinetic energy 77% F and 15% Sb), 1.23 from that at 149 cm⁻¹ (76% Ca and 24% F) and 0.67 from that at 89 cm⁻¹ (50% F, 34% Ca and 17% Sb). The lowest vibration that adds 0.1 or more is at 72 cm⁻¹ (94% F), and adds 0.30. The polar vibrations' mean frequency, weighted by what each adds and taken over inverse squares, is 147 cm⁻¹.", "The lowest optical vibration's kinetic energy is 53% F, 36% Sb and 12% Ca, and the highest one's 87% F and 13% Sb.", "The structure's symmetry forbids piezoelectricity.", "The remaining notes are on the crystal's structure and ground state.", "The crystal's relaxation moved far from the starting structure.", "Started from a learned potential's guess instead, DFT relaxes the crystal into another form, with space group Cmcm and 13.82 Å³ per atom, which is 3 meV per atom lower."]}, "run_times": {"this_property": ["r²SCAN DFPT Γ-point phonons, permittivity and Born charges with their ground state (28 atoms, 36 k-points, further k-points of its own for the field's response): 4.3 min on 16 vCPUs (Intel Xeon)."]}}